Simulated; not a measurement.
{"formula": "SrCa2Zn", "space_group": "P4mm", "property": "electric field gradients and quadrupole couplings", "method": {"name": "r²SCAN", "program": "dft", "known_error": "In our tests on 74 crystals, 83 quadrupole couplings of various elements lay typically 10% from the measured ones, and within 25% four times in five, though small ones can be far off."}, "notes": ["The gradients are for atoms at rest. Vzz is the tensor's principal value of largest size. A coupling is the size of eQVzz/h, for the isotope's tabulated quadrupole moment Q (Stone, IAEA, INDC(NDS)-0833, 2021). A site's number counts its element's sites in the structure's order."], "caution": "Some of these results are doubtful; see the notes after them.", "values": {"sites": {"Sr": {"Vzz_1e21_V_per_m2": -1.44, "asymmetry": 0.0, "isotope": "87Sr", "quadrupole_coupling_size_MHz": 10.6, "highest_NQR_line_MHz": 1.77}, "Ca1": {"Vzz_1e21_V_per_m2": 0.89, "asymmetry": 0.0, "isotope": "43Ca", "quadrupole_coupling_size_MHz": 0.881, "highest_NQR_line_MHz": 0.189}, "Ca2": {"Vzz_1e21_V_per_m2": -0.26, "asymmetry": 0.0, "isotope": "43Ca", "quadrupole_coupling_size_MHz": 0.257, "highest_NQR_line_MHz": 0.055}, "Zn": {"Vzz_1e21_V_per_m2": 0.02}}}, "structure": {"cell": {"a": 3.853, "c": 9.713}, "sites": [["Sr", "1a", 0, 0, 0], ["Ca", "1a", 0, 0, 0.3729], ["Ca", "1b", 0.5, 0.5, 0.6704], ["Zn", "1b", 0.5, 0.5, 0.2041]], "relaxed_in": "r²SCAN", "starting_structure": "a calculated one from the Alexandria database"}, "ground_state": {"method": "r²SCAN", "program": "dft", "energy_above_hull_meV_per_atom": 31, "magnetic_order": "none"}, "notes_on_the_results": {"notes": ["At Zn, a coarser mesh of k-points changes the gradient by 51%.", "At Sr, Ca1 and Ca2, a coarser mesh of k-points may change the gradient by up to a quarter, or by 0.04 × 10²¹ V/m² where it is small.", "At Zn the asymmetry comes out as 0.00, with Vzz along c, and 67Zn's coupling and highest NQR line as 0.053 and 0.016 MHz. Only Vzz is given as a value, and it shows only that the gradient is near zero, since in a metal so small a one may be mostly the k-mesh's noise."]}, "run_times": {"this_property": ["r²SCAN single point with electric field gradients (4 atoms, 7,056 k-points): 17 s on 16 vCPUs (AMD EPYC).", "r²SCAN single point with electric field gradients (4 atoms, 2,700 k-points): 35 s on 4 vCPUs (AMD EPYC).", "Together these used 6.9 vCPU-minutes."]}}